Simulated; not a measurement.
{"formula": "NbV2WMo5", "space_group": "Cmc2_1", "property": "Bader charges", "method": {"name": "r²SCAN, with Bader's analysis of the density", "program": "our DFT code", "known_error": "In our tests on over 100 crystals, our DFT code's and VASP's mean charges of an element differed by 0.01 e in the median, and by about 0.3 e at most, in perchlorates, where our DFT code's match a calculation with all the electrons."}, "notes": ["Sites are numbered by element in the order of the structure's list, and are given only where an element's atoms differ by 0.05 e or more.", "A Bader charge is not an oxidation state: in a salt it's usually smaller, and in an alloy it also counts how the atoms share the space.", "Our own script averages the atoms' charges, and gives any maximum of the density on a bond between two like atoms of a non-metal or metalloid to those atoms.", "Electrons between the atoms, as in an electride, count as an atom's unless the density has a maximum there.", "The values leave out spin–orbit coupling."], "structure": {"cell": {"a": 3.129, "b": 13.296, "c": 13.275}, "sites": [["Nb", "4a", 0, 0.0817, 0], ["V", "4a", 0, 0.4143, 0.0011], ["V", "4a", 0, 0.417, 0.3326], ["W", "4a", 0, 0.2472, 0.5007], ["Mo", "4a", 0, 0.0822, 0.3351], ["Mo", "4a", 0, 0.0838, 0.6688], ["Mo", "4a", 0, 0.25, 0.8348], ["Mo", "4a", 0, 0.2515, 0.1685], ["Mo", "4a", 0, 0.4181, 0.6699]], "relaxed_in": "r²SCAN", "starting_structure": "a calculated one from the Alexandria database"}, "values": {"mean_charges_e": {"Nb": 0.37, "V": 0.61, "W": -0.49, "Mo": -0.22}, "charges_of_unlike_sites_e": {"Mo1": -0.34, "Mo2": -0.31, "Mo3": -0.19, "Mo4": -0.07, "Mo5": -0.19}, "mean_basin_volumes_Å3": {"Nb": 15.4, "V": 11.3, "W": 18.0, "Mo": 16.4}}, "ground_state": {"method": "r²SCAN", "program": "our DFT code", "energy_above_hull_meV_per_atom": 44, "magnetic_order": "none"}, "run_times": {"this_property": ["Our DFT code, r²SCAN single point with Bader charges (18 atoms, 324 k-points): 56 s on 16 vCPUs (Intel Xeon)."]}}